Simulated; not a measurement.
{"formula": "Nb2PdS5", "space_group": "C2/m", "property": "phonon-limited electrical resistivity", "method": {"name": "An attempt at harmonic phonons and their coupling to the electrons by linear response in r²SCAN, without spin–orbit coupling, and then at the Boltzmann equation, whose result our own script scales to the converged plasma energy", "program": "dft"}, "notes": ["The DFT code relaxed the crystal again in r²SCAN, where its volume is the same. Linear response gave its harmonic phonons and their coupling to the electrons, on a mesh that stands for a supercell 16 Å wide. The electrons' smearing of 0.4 eV, with which the phonons were calculated, can hide a weak charge-density wave. For the sums over the Fermi surface, the phonons and their coupling were interpolated onto a much denser mesh."], "caution": "Some of these results are doubtful; see the notes after them.", "structure": {"cell": {"a": 12.42, "b": 3.306, "c": 15.803, "beta": 108.31}, "sites": [["Pd", "2a", 0, 0, 0], ["Pd", "2c", 0, 0, 0.5], ["Nb", "4i", 0.1436, 0, 0.3751], ["Nb", "4i", 0.4317, 0, 0.8182], ["S", "4i", 0.0816, 0, 0.8853], ["S", "4i", 0.1696, 0, 0.1184], ["S", "4i", 0.2565, 0, 0.6902], ["S", "4i", 0.3548, 0, 0.4974], ["S", "4i", 0.4914, 0, 0.3076]], "relaxed_in": "r²SCAN", "starting_structure": "a calculated one from the Materials Project"}, "values": {"resistivity_300K_microohm_cm": null}, "ground_state": {"method": "r²SCAN", "program": "dft", "energy_above_hull_meV_per_atom": 2, "magnetic_order": "none"}, "notes_on_the_results": {"notes": ["No value is given. It is a semimetal or a poor metal, with a plasma energy of 1.0 eV in r²SCAN, whose few carriers depend too much on the functional and the mesh.", "The run's numbers follow all the same. They may be far off.", "By the Boltzmann equation, phonons give a perfect crystal 530 μΩ cm at 300 K, as the inverse of its mean conductivity. Its principal values are 342 at 2° to a, 458 along b and 1802 at 21° to c.", "Carriers, in r²SCAN: a plasma energy of 0.97 eV, 0.37 states per eV per atom at the Fermi level, and a root mean square speed of 0.14 × 10⁶ m/s. The plasma energy is a root mean square over directions. Its principal values are 0.345 at 19° to c, 1.10 along b and 1.22 at 1° to a. The density of states is averaged over much less than 0.1 eV, and a mean over that range differs from it.", "Scattering: λ = 0.70, and λ_tr = 0.78 with each collision counted by how much it turns the current. Half of λ_tr comes from phonons under 20.5 meV. The lifetime, by Drude's formula, is 9.89 fs.", "In μΩ cm, the resistivity is 1207 λ_tr over the square of the plasma energy in eV, times 0.92 for how fully 300 K excites the phonons, and times 0.57 for the rest: the current favours the states that scatter least, and the bands change within kT of the Fermi level. With only the temperature and the phonons' excitation changed, as in Ziman's formula, it rises by 0.388% per K at 300 K, and falls to 63.4 μΩ cm at 77 K, where that formula errs high. Half of the resistivity at 77 K comes from phonons under 15.7 meV.", "The mean free path, weighted by the current, is 3.60 nm. A square wire 8 nm wide along a, the best of three directions at right angles, would have 459 μΩ cm, if its walls scatter every electron diffusely. Wires in other directions may differ: in our two tests on cubic metals, they gave up to 7% more in NiAl, and about twice as much in ReO₃.", "By Drude's formula, the resistivity is scaled from the plasma energy on the Fermi surface's mesh to the converged one. The mean free path isn't scaled, and its change with the mesh isn't given. With an eighth of the points on the mesh for the Fermi surface, the resistivity comes out 1% lower, and the wire's differs by 1%. The density of states on the mesh for the Fermi surface is 7% above the converged one, so λ is probably about as much too high. The figure that is given for the states at the Fermi level is the converged one, and not the mesh's. The phonons' own mesh wasn't refined. At q = (0, 0, 0.5), q = (0.5, 0.5, 0) and q = (1, 0, −0.5) in the reciprocal axes of the cell that is given, where a distortion would double the primitive cell, the phonons are merely interpolated, so an instability there could be missed.", "The Fermi level lies on a narrow peak, where the density of states is 51% above its mean over about 0.2 eV either way. The smeared phonons don't feel that peak, and scattering would wash it out, so λ may be too high."], "on_the_method": {"known_error": "In our tests it gave 0.35 to 1.6 times the measured resistivities of 37 compounds, and typically 0.85 times. Those runs had passed the checks that this one failed."}}, "run_times": {"this_property": ["r²SCAN single point (16 atoms, 40 k-points): 16 s on 4 vCPUs (Intel Xeon).", "r²SCAN single point (16 atoms, 375 k-points): 19 s on 16 vCPUs (Intel Xeon).", "r²SCAN relaxation (16 atoms, 144 k-points, 4 steps): 12 s on 16 vCPUs (AMD EPYC).", "r²SCAN DFPT electron–phonon coupling with its ground state, Boltzmann resistivity and Eliashberg equations (16 atoms, 96 k-points, 12-point q-mesh, 2,592-point fine k- and q-mesh): 77 min on 60 vCPUs (Intel Xeon).", "Together these used 77 vCPU-hours."]}}